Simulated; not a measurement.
{"subject": "Diffusion of one Cu adatom at a close-packed step of Al(100)", "series": ["Adatoms at a close-packed step of Al(100), in which the adatom changes", "Cu adatoms at a close-packed step of metals' fcc (100) faces, in which the substrate's metal changes"], "substrate": "The cell has Al₈₀ and one adatom, in 11.28 × 12.93 Å at 84°, and is 23.8 Å high. It was cut from the fcc crystal (a = 3.990 Å in r²SCAN+rVV10), with close-packed rows along x, and its lowest 40 atoms are held. The slab is the vicinal (9 1 1) face, whose straight steps have no kinks and lie only four or five rows apart. The clean slab was relaxed in each semilocal method, also from one random shake, which found nothing lower by over 0.02 eV. No other reconstruction was tried, whatever the real face does.", "method": {"r²SCAN+rVV10": "Plane-wave PAW in the DFT code, with a cutoff of 450 eV (the middle of a smooth one), 3 × 3 k-points centred on Γ, Gaussian smearing of 0.15 eV extrapolated to zero, and a dipole correction. Sites and saddles were run without spin, unless a test of each found a lower magnetic state. Each site and saddle is converged to 0.03 eV/Å on DFT's own forces, and each saddle's DFT curvature along its path is negative or nearly zero, unless a doubt says otherwise. Forces had an SCF tolerance of 1e-6 eV an atom, which is looser than the default. Each energy had the default, and the program's search for lower electronic states.", "PBEsol": "Converged in the same way at its own lattice constant (+0.6%), with a cutoff of 420 eV. Its points began at r²SCAN+rVV10's, and it had no search of its own for other sites or paths.", "RPBE": "Converged in the same way at its own lattice constant (+1.9%), with a cutoff of 420 eV. Its points began at r²SCAN+rVV10's, and it had no search of its own for other sites or paths.", "search": "The learned potential PET-MAD-S v1.6.0, corrected to this case's 80 r²SCAN+rVV10 points, proposed the structures. From 20 unlike places it found 4 sites and traced 7 paths between sites, and 1 exchange with one surface atom, of which DFT followed the lowest if it came within about 0.6 eV of the hops. Every energy here is DFT's, but which sites a saddle joins, and the stability of each point in other directions, rest on that corrected potential.", "left_out": "The energies have no zero-point or thermal part, and no spin–orbit coupling. The cell is neutral, and the surface has no defects but those named."}, "known_errors": ["Against 5 measured barriers along steps, r²SCAN+rVV10's median error is 35% (0.27 eV), and against 10 measured Ehrlich–Schwoebel barriers it is 0.15 eV (120% of their mean size), with 0.68 eV the worst. PBEsol's are 39% and 136%, and RPBE's 30% and 98%. Always guessing the median measured value would err by 18% and 0.05 eV (44%), so both miss our marks. It was noticed afterwards that one measured descent probably counts from a trap at the step's brink. Counted so, r²SCAN+rVV10's median error falls to 0.10 eV (85%), which still misses. Real steps have kinks, at which descent can be easier. On flat faces, mostly of metals, r²SCAN+rVV10's barriers have a median error of 26% against 87 measurements, which misses our mark of 20%.", "Against 26 measured adsorption energies of metal atoms, nearly all on metals, r²SCAN+rVV10's median error is 26% (0.53 eV; always guessing the measured median gives 15%), and it binds too strongly in 21. That misses our mark of 10%.", "A harder search from other starts, begun on another potential, was made for 7 random cases of this sort (1 slower one had not ended, and may do worse). It changed none of 27 barriers by over 0.03 eV, and 1 more had a value in only one of the searches. Rearranged structures are only met by chance, and it met one over 0.1 eV below the usual search's lowest in none of those cases.", "In 4 random cases at steps, one more layer with a finer k-mesh and more vacuum changed barriers by a mean of 0.02 eV (4% of their mean size) and at most 0.05 eV, and adsorption energies by a mean of 0.01 eV (1% or less of their mean size) and at most 0.01 eV. It changed one case's Ehrlich–Schwoebel barriers by more, from +0.09 to -0.06 eV by a hop, and from -0.07 to -0.16 by exchange. Wider terraces weren't tried. "], "meanings": "An adsorption energy is from the clean slab and the free atom, and is negative where the atom binds. The terrace's hop runs along the step, between the first and second rows behind the edge's own. A barrier for descending counts from the lowest site at the brink, or from the terrace's if the brink has none. An Ehrlich–Schwoebel barrier is the descent's saddle less that of the terrace's hop. In an exchange the adatom takes the place of an atom of the edge, and pushes it out to the step's foot. Exchange on the terrace and along the foot isn't covered, though on some (100) faces it is the terrace's easier move.", "energies_eV": {"barrier for descending by exchange": {"r²SCAN+rVV10": 0.637, "PBEsol": 0.569, "RPBE": 0.618}, "energy at the step's foot, from the terrace": {"r²SCAN+rVV10": -0.189}, "adsorption energy at the step's foot": {"r²SCAN+rVV10": -4.056, "PBEsol": -4.051, "RPBE": -3.161}}, "not_found": ["r²SCAN+rVV10 has no barrier for hopping on the terrace, as it didn't converge on a saddle at the top of the path.", "The barrier for descending by a hop isn't given in r²SCAN+rVV10, as the lowest route that was found passes through an edge atom's place, and isn't a hop over the edge, which takes 1.21 eV.", "The barrier for descending by a hop isn't given in PBEsol, as the lowest route that was found passes through an edge atom's place, and isn't a hop over the edge, which takes 1.17 eV.", "The barrier for descending by a hop isn't given in RPBE, as the lowest route that was found passes through an edge atom's place, and isn't a hop over the edge, which takes 0.90 eV."], "agreement_between_methods": ["The barrier for hopping along the step's foot spans 0.119 eV among these 3 methods, or 20% of their mean size.", "The adsorption energy at the step's foot spans 0.895 eV among these 3 methods, or 24% of their mean size.", "They agree on the sign of each energy that more than one of them gives."], "rates_per_second": {"about": "At 25, 100, 250 and 400 °C, for crossing one copy of that saddle from the site that its barrier counts from, by transition-state theory with no tunnelling or recrossing. Every method takes r²SCAN+rVV10's prefactors, which treat the adatom alone, on a held slab, as a quantum harmonic oscillator. The prefactors haven't been checked against measurements, and an error of 0.1 eV in a barrier changes a rate 49-fold at 25 °C and 5.6-fold at 400 °C.", "hopping along the step's foot": {"prefactor": "5.2e12, 5.2e12, 5.1e12, 5.1e12 (from vibrations of 3.8, 4.7 and 4.8 THz at the site, and 3.2 and 5.4 THz across the saddle)", "r²SCAN+rVV10": "3.5e1, 6.1e3, 2.2e6, 5.7e7", "PBEsol": "1.4e2, 1.8e4, 4.8e6, 1.1e8", "RPBE": "3.6e3, 2.5e5, 3.1e7, 4.5e8", "fastest_over_slowest": "1.0e2, 40, 14, 7.8"}, "descending by exchange": {"prefactor": "5.2e12, 5.2e12, 5.1e12, 5.1e12 (assumed to be that for hopping along the step's foot, so these rates may be tenfold off or more)", "r²SCAN+rVV10": "8.9e1, 1.3e4, 3.7e6, 8.7e7", "PBEsol": "1.3e3, 1.1e5, 1.7e7, 2.8e8", "RPBE": "1.9e2, 2.3e4, 5.7e6, 1.2e8", "fastest_over_slowest": "14, 8.3, 4.5, 3.2"}}, "sites_and_saddles_in_r²SCAN+rVV10": {"terrace site": {"nearest_neighbours_A": "4 Al at 2.38", "distance_beyond_the_edge's_row_A": -4.14, "height_over_the_edge's_row_A": 1.09, "most_displaced_atom_of_the_slab": "Al, by 0.17 Å", "adatom's_Hirshfeld_moment_muB": 0.0, "change_in_the_work_function_eV": -0.02, "atoms_around_the_adatom_A": "Cu 0.00 0.00 0.00; Al -1.51 -1.32 -1.27; Al 1.51 -1.33 -1.27; Al 1.52 1.65 -0.79; Al -1.52 1.65 -0.79; Al 0.00 0.48 -2.99; Al 0.00 -2.29 -3.50; Al -2.82 0.50 -3.06; Al 2.82 0.50 -3.06; Al 0.00 3.26 -2.64"}, "site at the brink": {"energy_over_the_terrace_site_eV": -0.025, "nearest_neighbours_A": "2 Al at 2.37, 2 Al at 2.38", "distance_beyond_the_edge's_row_A": -1.32, "height_over_the_edge's_row_A": 1.08, "most_displaced_atom_of_the_slab": "Al, by 0.18 Å", "adatom's_Hirshfeld_moment_muB": 0.0, "change_in_the_work_function_eV": -0.03, "atoms_around_the_adatom_A": "Cu 0.00 0.00 0.00; Al 1.54 1.59 -0.86; Al -1.54 1.59 -0.86; Al 1.52 -1.35 -1.24; Al -1.52 -1.35 -1.24; Al 0.00 0.45 -2.99; Al 0.00 3.29 -2.48; Al 0.00 -2.30 -3.48; Al 2.83 0.46 -3.07; Al -2.83 0.46 -3.07"}, "saddle of the descent by a hop, whose barrier isn't given": {"nearest_neighbours_A": "1 Al at 2.33, 1 Al at 2.34, 1 Al at 2.43, 1 Al at 2.56", "distance_beyond_the_edge's_row_A": 1.11, "height_over_the_edge's_row_A": -0.03, "most_displaced_atom_of_the_slab": "Al, by 1.17 Å, with its neighbours 1 Cu at 2.34, 1 Al at 2.57, 1 Al at 2.59 Å", "adatom's_Hirshfeld_moment_muB": 0.0, "change_in_the_work_function_eV": -0.05, "adatom's_rough_share_of_the_motion_along_the_path": 0.56, "atoms_around_the_adatom_A": "Cu 0.00 0.00 0.00; Al -0.95 0.84 -1.95; Al 1.33 -1.89 0.33; Al -2.21 -1.00 -0.10; Al 1.93 0.61 -1.57; Al -0.73 -2.07 -2.22; Al 2.06 -2.11 -2.34; Al 3.75 -1.09 -0.13; Al -0.79 3.57 -1.40; Al 0.61 -0.32 -4.03"}, "saddle of the descent by exchange": {"energy_over_the_terrace_site_eV": 0.612, "nearest_neighbours_A": "1 Al at 2.40, 1 Al at 2.45, 1 Al at 2.46, 1 Al at 2.50, 1 Al at 2.64, 1 Al at 2.72", "distance_beyond_the_edge's_row_A": -0.42, "height_over_the_edge's_row_A": -0.08, "most_displaced_atom_of_the_slab": "Al, by 1.81 Å, with its neighbours 1 Cu at 2.45, 1 Al at 2.60, 1 Al at 2.71 Å", "adatom's_Hirshfeld_moment_muB": 0.0, "change_in_the_work_function_eV": 0.01, "adatom's_rough_share_of_the_motion_along_the_path": 0.37, "atoms_around_the_adatom_A": "Cu 0.00 0.00 0.00; Al 0.91 -0.62 -2.14; Al -1.23 1.99 0.72; Al 2.41 0.43 0.15; Al -0.62 -2.41 -0.21; Al 0.73 2.14 -1.37; Al -1.88 -0.53 -1.89; Al 2.19 -2.27 -0.24; Al -3.44 0.53 0.19; Al -2.14 2.26 -1.70; Al -0.57 1.18 -3.79; Al -3.43 -2.27 -0.22"}, "site at the step's foot": {"energy_over_the_terrace_site_eV": -0.189, "nearest_neighbours_A": "2 Al at 2.39, 2 Al at 2.47, 1 Al at 2.67", "distance_beyond_the_edge's_row_A": 2.79, "height_over_the_edge's_row_A": -0.7, "most_displaced_atom_of_the_slab": "Al, by 0.21 Å", "adatom's_Hirshfeld_moment_muB": 0.0, "change_in_the_work_function_eV": -0.01, "atoms_around_the_adatom_A": "Cu 0.00 0.00 0.00; Al 1.55 -1.10 -1.44; Al -1.56 -1.09 -1.44; Al -1.46 1.76 -0.94; Al 1.44 1.77 -0.94; Al 0.00 -2.66 0.27; Al -0.01 0.66 -3.20; Al 2.85 -2.88 0.27; Al -2.85 -2.88 0.27"}, "saddle along the step's foot": {"energy_over_the_terrace_site_eV": 0.472, "nearest_neighbours_A": "1 Al at 2.29, 1 Al at 2.53, 1 Al at 2.54, 1 Al at 2.65", "distance_beyond_the_edge's_row_A": 2.23, "height_over_the_edge's_row_A": -0.07, "most_displaced_atom_of_the_slab": "Al, by 0.37 Å", "adatom's_Hirshfeld_moment_muB": 0.0, "change_in_the_work_function_eV": -0.03, "adatom's_rough_share_of_the_motion_along_the_path": 0.74, "atoms_around_the_adatom_A": "Cu 0.00 0.00 0.00; Al -0.02 -0.47 -2.24; Al 1.41 -2.09 -0.26; Al -1.42 -2.09 -0.26; Al -0.01 2.24 -1.41; Al 2.82 -0.36 -1.89; Al -2.86 -0.36 -1.90; Al 2.82 2.43 -1.53; Al -2.85 2.42 -1.53; Al -0.01 -3.21 -2.46"}}, "clean_surface": {"work_function_eV": {"r²SCAN+rVV10": 4.39, "PBEsol": 4.31, "RPBE": 4.2}}, "free_atom": {"moment_muB": {"r²SCAN+rVV10": 1.0, "PBEsol": 1.0, "RPBE": 1.0}}, "run_times": ["r²SCAN+rVV10 relaxation of a bulk metal in the DFT code (1 atoms): 7 s on 8 vCPUs (AMD EPYC).", "r²SCAN+rVV10 relaxation of a clean slab (80 atoms): 227 s on 16 vCPUs (Intel Xeon 6975P-C).", "search for sites and paths on the learned potential PET-MAD-S v1.6.0 (81 atoms): 509 s on 8 vCPUs (AMD EPYC).", "r²SCAN+rVV10 single points that steer the search in the DFT code, 5 runs (81 atoms): 34 to 183 s each on 16 vCPUs (AMD EPYC, Intel Xeon).", "search for sites and paths on the learned potential PET-MAD-S v1.6.0, corrected to the DFT points so far, 10 runs (81 atoms): 175 to 859 s each on 8 vCPUs (AMD EPYC, Intel Xeon).", "r²SCAN+rVV10 points that settle a minimum, and its search for lower states, in the DFT code, 3 runs (81 atoms): 244 to 449 s each on 16 vCPUs (Intel Xeon).", "r²SCAN+rVV10 points that settle a saddle, and its search for lower states, in the DFT code, 5 runs (81 atoms): 176 to 537 s each on 16 vCPUs (AMD EPYC, Intel Xeon).", "r²SCAN+rVV10 single point of a clean slab, with the search for lower states, in the DFT code (80 atoms): 194 s on 16 vCPUs (Intel Xeon).", "r²SCAN+rVV10 states of a free atom in the DFT code (1 atoms): 31 s on 8 vCPUs (AMD EPYC).", "r²SCAN+rVV10 single points for the adatom's vibrations in the DFT code, 6 runs (81 atoms): 105 to 330 s each on 16 vCPUs (AMD EPYC, Intel Xeon).", "PBEsol relaxation of a bulk metal in the DFT code (1 atoms): 5 s on 8 vCPUs (AMD EPYC).", "PBEsol relaxation of a clean slab, 2 runs (80 atoms): 22 to 77 s each on 16 vCPUs (Intel Xeon).", "PBEsol single point of a clean slab, with the search for lower states, in the DFT code (80 atoms): 128 s on 16 vCPUs (Intel Xeon).", "PBEsol states of a free atom in the DFT code (1 atoms): 11 s on 8 vCPUs (AMD EPYC).", "PBEsol points that settle a minimum, and its search for lower states, in the DFT code, 3 runs (81 atoms): 103 to 544 s each on 16 vCPUs (AMD EPYC, Intel Xeon).", "PBEsol points that settle a saddle, and its search for lower states, in the DFT code, 5 runs (81 atoms): 86 to 215 s each on 16 vCPUs (AMD EPYC, Intel Xeon).", "RPBE relaxation of a bulk metal in the DFT code (1 atoms): 6 s on 8 vCPUs (AMD EPYC).", "RPBE relaxation of a clean slab, 2 runs (80 atoms): 27 to 114 s each on 16 vCPUs (Intel Xeon, Intel Xeon 6975P-C).", "RPBE single point of a clean slab, with the search for lower states, in the DFT code (80 atoms): 258 s on 16 vCPUs (AMD EPYC 9755).", "RPBE states of a free atom in the DFT code (1 atoms): 11 s on 8 vCPUs (AMD EPYC).", "RPBE points that settle a minimum, and its search for lower states, in the DFT code, 3 runs (81 atoms): 79 to 120 s each on 16 vCPUs (AMD EPYC).", "RPBE points that settle a saddle, and its search for lower states, in the DFT code, 5 runs (81 atoms): 128 to 279 s each on 16 vCPUs (AMD EPYC, Intel Xeon).", "r²SCAN+rVV10 single points that steer the search in the DFT code, 5 runs (81 atoms): 9 to 14 s each on one H100.", "r²SCAN+rVV10 points that settle a saddle, and its search for lower states, in the DFT code, 8 runs (81 atoms): 23 to 54 s each on one H100.", "r²SCAN+rVV10 single points for the adatom's vibrations in the DFT code (81 atoms): 17 s on one H100.", "PBEsol points that settle a saddle, and its search for lower states, in the DFT code (81 atoms): 25 s on one H100.", "RPBE points that settle a saddle, and its search for lower states, in the DFT code (81 atoms): 25 s on one H100."]}